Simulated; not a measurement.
{"formula": "Ba3Sc2O6", "space_group": "I4/mmm", "property": "elastic stiffness", "method": {"name": "r²SCAN, from the stresses under strains of about 1% with the atoms relaxed, at 0 K", "program": "dft", "known_error": "In our tests of r²SCAN on semiconductors and insulators without moments, the bulk modulus was typically 6% from the measured one (167 crystals), and the shear modulus 4%, mostly too high (57)."}, "notes": ["The constants are the independent ones, in Voigt's notation, with x along a and y in the plane of a and b.", "The first three moduli are a polycrystal's, as Hill's means of Reuss's and Voigt's bounds, and they give the sound speeds and the Debye temperature. The hydrostatic bulk modulus is a single crystal's, in the limit of zero pressure. The minimum conductivity is Cahill's estimate of what vibrations alone would carry in the same solid fully disordered, at high temperature, and isn't the crystal's.", "An elastically stable crystal can still have unstable vibrations.", "The remaining notes are on the crystal's structure and ground state.", "The gap in r²SCAN is typically 20 to 30% too narrow, by our tests."], "structure": {"cell": {"a": 4.15, "c": 21.412}, "sites": [["Ba", "2a", 0, 0, 0], ["Ba", "4e", 0, 0, 0.1817], ["Sc", "4e", 0, 0, 0.3971], ["O", "4e", 0, 0, 0.3058], ["O", "8g", 0, 0.5, 0.0856]], "relaxed_in": "r²SCAN", "starting_structure": "a calculated one, made by putting other elements into a structure from the Materials Project or the Crystallography Open Database and relaxing it with the learned potential PET-OMat"}, "values": {"bulk_modulus_GPa": 102, "shear_modulus_GPa": 48.5, "young_modulus_GPa": 126, "poisson_ratio": 0.29, "elastically_stable": true, "elastic_constants_GPa": {"C11": 158, "C12": 96.9, "C13": 61.4, "C33": 165, "C44": 43.2, "C66": 82.5}, "density_g_per_cm3": 5.39, "hydrostatic_bulk_modulus_GPa": 102, "bulk_modulus_bounds_GPa": [102, 102], "shear_modulus_bounds_GPa": [45.9, 51.2], "universal_anisotropy_index": 0.58, "bulk_over_shear_modulus": 2.1, "young_moduli_along_x_y_z_GPa": [94.6, 94.6, 135], "linear_compressibilities_along_x_y_z_per_TPa": [3.0, 3.0, 3.84], "longitudinal_sound_speed_km_per_s": 5.56, "transverse_sound_speed_km_per_s": 3.0, "mean_sound_speed_km_per_s": 3.35, "debye_temperature_K": 390, "minimum_lattice_thermal_conductivity_W_per_m_K": 0.98}, "ground_state": {"method": "r²SCAN", "program": "dft", "energy_above_hull_meV_per_atom": 0, "magnetic_order": "none"}, "run_times": {"this_property": ["r²SCAN relaxation in a fixed cell for the elastic constants, 2 runs (11 atoms, 100 k-points, 7 steps): 12 to 31 s each on 16 vCPUs (AMD EPYC).", "r²SCAN relaxation in a fixed cell for the elastic constants, 3 runs (11 atoms, 100 k-points): from 8 s (3 steps) to 45 s (6 steps) on 4 vCPUs (AMD EPYC), summing to 79 s.", "Together these used 17 vCPU-minutes."]}}